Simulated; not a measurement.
{"material": "Y₃Ge₅ on 6H-SiC(0001)", "family": "contacts to silicon carbide", "design": {"semiconductor": "6H-SiC", "face": "(0001)", "contact": "Y3Ge5"}, "name": "Y₃Ge₅ on 6H-SiC(0001)", "semiconductor": "6H-SiC", "semiconductor_face": "(0001)", "contact": "Y3Ge5", "contact_structure": "AlB₂ type with ordered vacancies", "contact_space_group": "P-62m", "spin": "none, so any magnetic order is left out", "terminating_element": null, "segregated_element": null, "method": "Periodic cells of alternating semiconductor and contact, each with two interfaces and its own orientation of the contact, which takes the strain. The learned potential PET-MAD chose each cell's endings and arrangement. Our DFT code then relaxed all but the semiconductor's middle in r²SCAN (PAW, 480 eV). A barrier joins r²SCAN's Fermi level to the bulk's HSE06 band edges through the electrostatic potential in that middle, with spin–orbit coupling in the valence edge. It is the named face's, and the interface energy is the mean of that face's and the opposite one's. The interface energy is against the bulk semiconductor and the strained contact, whose strain energy is the learned potential's, at the chemical potentials given, and against the pure element for any added atoms. A relaxation has settled once its forces are under 0.12 eV/Å and the next step promises under 0.03 eV, or once they are under 0.35 eV/Å and two steps have gained under 0.03 eV.", "check_against_measurements": {"summary": "This method failed its comparison with measurements on such contacts. Against 8 published barriers of cleanly laid or reacted contacts on bare 6H-SiC, it was 0.39 eV off (root mean square), and 0.18 eV too high on average. Seven more, on oxygen-covered 3C-SiC, were 0.71 eV too low. Over all 15, the difference between two contacts was 0.51 eV off, which is worse than the 0.41 eV of predicting none, and had the right sign in only 12 of 23 pairs that differ by 0.2 eV or more. Most compounds, and interface energies, are unchecked. The calculated gaps are 0.11 to 0.14 eV under the measured ones in Hara's thesis (Kyoto University). So these values are this method's, and aren't known to be a real contact's.", "properties": {}}, "notes": ["on this polar face the barrier is rough, as the potential's slope in the semiconductor's middle is followed in a straight line to the face", "every interface is clean and at 0 K; the search lets the outer 3 to 4 Å of each crystal mix, which for a reactive metal can take up most or all of the contact, as that may be only 11 Å thick", "the search is short and can miss the lowest arrangement, and the barriers have no image lowering or band bending", "the k-mesh is shifted to leave out the zone's centre, so states at a band's very edge aren't sampled; a negative barrier means that the Fermi level lies in the band, and its size is rough", "VASP supplied the band edges' small steps from the k-mesh to the true extrema, and the spin–orbit shift", "the search could add or remove outer atoms, so the element that meets the contact needn't be the one that usually ends this face"], "electron_barrier_eV": 0.83, "hole_barrier_eV": 2.08, "hse06_band_gap_eV": 2.91, "interface_energy_J_per_m2": 1.5, "values_are": "means over the cells", "cells_without_a_result": 0, "barrier_standard_error_eV": 0.19, "barrier_standard_error_is": "from the 0.27 eV by which such a contact's cells usually scatter", "chemical_potentials_against_the_elements_eV": {"Si": -0.36, "C": -0.36, "Y": -1.02, "Ge": -0.61}, "cells": [{"contact_face": "(10-10)", "contact_strains_percent": [2.2, -2.5], "area_angstrom2": 57.4, "formula": "C63Ge23Si67Y18", "electron_barrier_eV": 0.95, "hole_barrier_eV": 1.96, "interface_energy_J_per_m2": 1.41, "rough_electron_barrier_at_the_opposite_face_eV": 1.91, "k_mesh": [4, 4, 1], "largest_force_eV_per_angstrom": 0.091, "relaxation_settled": true, "thickest_mixed_layer_angstrom": 0.6, "contact_atoms": 41, "contact_atoms_over_3.6_angstrom_from_the_semiconductors": 27, "structure_from_the_learned_potential": {"lattice_angstrom": [[-1.538, 7.993, 0.0], [-6.153, -5.329, 0.0], [0.794, 5.674, 40.565]], "species": ["Y", "Y", "Ge", "Ge", "Ge", "Ge", "Y", "Y", "Si", "Y", "Si", "Si", "C", "C", "C", "C", "C", "C", "C", "Si", "Si", "Si", "Si", "Si", "Si", "Si", "C", "C", "C", "C", "C", "C", "C", "Si", "Si", "Si", "Si", "Si", "Si", "Si", "C", "C", "C", "C", "C", "C", "C", "Si", "Si", "Si", "Si", "Si", "Si", "Si", "C", "C", "C", "C", "C", "C", "C", "Si", "Si", "Si", "Si", "Si", "Si", "Si", "C", "C", "C", "C", "C", "C", "C", "Si", "Si", "Si", "Si", "Si", "Si", "Si", "C", "C", "C", "C", "C", "C", "C", "Si", "Si", "Si", "Si", "Si", "Si", "Si", "C", "C", "C", "C", "C", "C", "C", "Si", "Si", "Si", "Si", "Si", "Si", "Si", "C", "C", "C", "C", "C", "C", "C", "Si", "Si", "Si", "Si", "Si", "Si", "Si", "C", "C", "C", "C", "C", "C", "C", "Si", "Si", "Si", "Si", "Si", "Si", "Si", "Ge", "Y", "Si", "Ge", "Ge", "Y", "Y", "Ge", "Y", "Y", "Ge", "Ge", "Ge", "Y", "Y", "Ge", "Ge", "Ge", "Ge", "Ge", "Ge", "Y", "Y", "Y", "Y", "Ge", "Ge", "Ge", "Ge", "Y", "Y", "Ge", "Ge"], "cartesian_positions_angstrom": [[-3.214, -1.862, -15.091], [-0.249, 0.741, -15.044], [-3.212, 1.266, -14.748], [-1.699, 5.801, -14.722], [-4.991, 3.184, -14.588], [-6.207, -1.541, -14.542], [-2.586, 3.58, -12.845], [-5.145, 0.61, -12.722], [-1.936, 6.645, -12.316], [-5.003, -3.178, -12.242], [-2.757, -1.451, -12.211], [-1.743, 0.73, -12.183], [-6.137, -1.805, -10.463], [-3.065, 3.545, -10.44], [-1.53, 6.246, -10.442], [-4.632, 0.891, -10.389], [-3.087, -1.786, -10.37], [-6.164, 3.564, -10.331], [-1.54, 0.872, -10.296], [-1.527, 4.407, -9.854], [-3.12, 1.793, -9.8], [-6.134, 1.809, -9.79], [-4.586, 4.392, -9.789], [-4.647, -0.865, -9.787], [-1.538, -0.899, -9.709], [-6.159, -3.554, -9.691], [-1.533, 4.447, -7.915], [-4.616, -0.894, -7.88], [-3.083, 1.78, -7.878], [-4.607, 4.442, -7.877], [-6.165, 1.772, -7.873], [-1.535, -0.898, -7.842], [-6.16, -3.546, -7.824], [-6.156, -0.003, -7.255], [-4.621, 2.662, -7.247], [-1.554, 2.677, -7.245], [-3.086, 0.006, -7.245], [-3.07, 5.314, -7.245], [-4.605, -2.662, -7.24], [-7.687, 2.661, -7.223], [-4.612, -2.664, -5.342], [-6.156, -0.003, -5.35], [-3.078, 0.001, -5.345], [-4.619, 2.664, -5.346], [-0.001, -0.001, -5.334], [-1.544, 2.67, -5.345], [-3.074, 5.325, -5.345], [-6.155, -3.55, -4.724], [-1.538, 4.441, -4.721], [-4.616, -0.888, -4.724], [-6.153, 1.773, -4.723], [-1.54, -0.89, -4.723], [-3.079, 1.778, -4.724], [-4.614, 4.439, -4.723], [-6.153, -3.553, -2.831], [-1.538, 4.441, -2.831], [-4.615, -0.888, -2.831], [-6.153, 1.776, -2.831], [-1.538, -0.888, -2.831], [-3.077, 1.776, -2.831], [-4.615, 4.441, -2.831], [-1.538, 0.888, -2.204], [-3.077, 3.553, -2.204], [-6.153, -1.776, -2.204], [-1.538, 6.217, -2.204], [-3.077, -1.776, -2.204], [-4.615, 0.888, -2.204], [-6.153, 3.553, -2.204], [-1.538, 0.888, -0.317], [-3.077, 3.553, -0.317], [-6.153, -1.776, -0.317], [-1.538, 6.217, -0.317], [-3.077, -1.776, -0.317], [-4.615, 0.888, -0.317], [-6.153, 3.553, -0.317], [-4.615, -2.664, 0.314], [-6.153, 0.0, 0.314], [-3.077, 0.0, 0.314], [-4.615, 2.664, 0.314], [0.0, 0.0, 0.314], [-1.538, 2.664, 0.314], [-3.077, 5.329, 0.314], [-4.615, -2.664, 2.206], [-6.153, 0.0, 2.206], [-3.077, 0.0, 2.206], [-4.615, 2.664, 2.206], [0.0, 0.0, 2.206], [-1.538, 2.664, 2.206], [-3.077, 5.329, 2.206], [-1.538, 0.888, 2.831], [-3.077, 3.553, 2.831], [-6.153, -1.776, 2.831], [-1.538, 6.217, 2.831], [-3.077, -1.776, 2.831], [-4.615, 0.888, 2.831], [-6.153, 3.553, 2.831], [-1.543, 0.894, 4.726], [-3.077, 3.548, 4.726], [-6.147, -1.769, 4.719], [-1.538, 6.219, 4.725], [-3.075, -1.782, 4.721], [-4.609, 0.89, 4.726], [-6.159, 3.553, 4.718], [-6.158, -3.542, 5.34], [-1.536, 4.438, 5.34], [-4.604, -0.885, 5.347], [-6.147, 1.778, 5.342], [-1.544, -0.884, 5.343], [-3.078, 1.777, 5.37], [-4.621, 4.43, 5.342], [-6.164, -3.534, 7.228], [-6.143, 1.779, 7.232], [-1.536, 4.437, 7.229], [-4.63, 4.422, 7.23], [-1.543, -0.883, 7.237], [-4.594, -0.883, 7.244], [-3.077, 1.778, 7.293], [-7.683, 2.68, 7.818], [-3.092, 5.316, 7.813], [-6.144, -0.002, 7.834], [-4.619, -2.664, 7.856], [-1.539, 2.675, 7.906], [-4.621, 2.661, 7.915], [-3.068, 0.004, 7.914], [-7.676, 2.69, 9.682], [-3.111, 5.304, 9.675], [-4.635, -2.666, 9.743], [-6.132, -0.01, 9.71], [-1.546, 2.687, 9.845], [-4.632, 2.66, 9.873], [-3.056, 0.001, 9.899], [-1.453, -0.94, 10.289], [-6.147, -3.564, 10.422], [-1.553, 4.513, 10.355], [-4.638, -0.914, 10.413], [-6.216, 1.738, 10.385], [-4.645, 4.479, 10.418], [-3.072, 1.816, 10.572], [-1.634, 6.212, 12.237], [-2.314, 0.064, 12.953], [-5.858, -3.564, 12.824], [-4.874, 4.769, 12.87], [-5.037, -1.19, 12.854], [-2.143, 3.811, 13.756], [-5.672, 1.736, 13.912], [-3.167, 1.602, 15.375], [-3.353, -1.511, 15.889], [-0.212, 1.267, 15.933], [-6.3, -0.943, 15.8], [-1.954, 6.343, 15.544], [-4.863, 3.535, 16.196], [-2.436, 3.867, 17.749], [-5.6, 1.132, 17.776], [-5.419, -2.116, 17.923], [-2.548, 0.754, 17.744], [-2.439, 6.871, 18.082], [-5.086, 3.719, 19.179], [-6.493, -0.873, 19.88], [-3.373, 1.745, 19.895], [-3.405, -1.318, 19.91], [-0.346, 1.332, 19.904], [-2.668, 3.995, 21.65], [-5.703, 1.357, 21.657], [-2.595, 7.064, 21.582], [-5.709, 4.433, 21.758], [-2.739, 1.01, 22.336], [-5.846, -1.629, 22.341], [-3.213, -1.519, 23.86], [-6.313, -4.218, 23.856], [-1.666, 5.979, 23.632], [-4.717, 3.272, 23.726]]}, "structure_relaxed_in_r2scan": {"lattice_angstrom": [[-1.538, 7.993, 0.0], [-6.153, -5.329, 0.0], [0.755, 5.66, 40.567]], "species": ["Y", "Y", "Ge", "Ge", "Ge", "Ge", "Y", "Y", "Si", "Y", "Si", "Si", "C", "C", "C", "C", "C", "C", "C", "Si", "Si", "Si", "Si", "Si", "Si", "Si", "C", "C", "C", "C", "C", "C", "C", "Si", "Si", "Si", "Si", "Si", "Si", "Si", "C", "C", "C", "C", "C", "C", "C", "Si", "Si", "Si", "Si", "Si", "Si", "Si", "C", "C", "C", "C", "C", "C", "C", "Si", "Si", "Si", "Si", "Si", "Si", "Si", "C", "C", "C", "C", "C", "C", "C", "Si", "Si", "Si", "Si", "Si", "Si", "Si", "C", "C", "C", "C", "C", "C", "C", "Si", "Si", "Si", "Si", "Si", "Si", "Si", "C", "C", "C", "C", "C", "C", "C", "Si", "Si", "Si", "Si", "Si", "Si", "Si", "C", "C", "C", "C", "C", "C", "C", "Si", "Si", "Si", "Si", "Si", "Si", "Si", "C", "C", "C", "C", "C", "C", "C", "Si", "Si", "Si", "Si", "Si", "Si", "Si", "Ge", "Y", "Si", "Ge", "Ge", "Y", "Y", "Ge", "Y", "Y", "Ge", "Ge", "Ge", "Y", "Y", "Ge", "Ge", "Ge", "Ge", "Ge", "Ge", "Y", "Y", "Y", "Y", "Ge", "Ge", "Ge", "Ge", "Y", "Y", "Ge", "Ge"], "cartesian_positions_angstrom": [[-3.203, -1.852, -15.101], [-0.273, 0.802, -14.962], [-3.229, 1.27, -14.784], [-1.654, 5.83, -14.733], [-4.952, 3.192, -14.597], [-6.202, -1.525, -14.516], [-2.518, 3.581, -12.793], [-5.108, 0.648, -12.701], [-1.936, 6.656, -12.324], [-4.984, -3.145, -12.2], [-2.769, -1.394, -12.221], [-1.69, 0.761, -12.155], [-6.151, -1.806, -10.462], [-3.075, 3.531, -10.433], [-1.548, 6.232, -10.457], [-4.634, 0.884, -10.38], [-3.092, -1.782, -10.386], [-6.163, 3.555, -10.33], [-1.539, 0.861, -10.286], [-1.54, 4.397, -9.842], [-3.122, 1.785, -9.786], [-6.136, 1.799, -9.792], [-4.587, 4.389, -9.788], [-4.654, -0.866, -9.782], [-1.548, -0.907, -9.699], [-6.161, -3.563, -9.687], [-1.535, 4.445, -7.911], [-4.619, -0.898, -7.877], [-3.083, 1.774, -7.873], [-4.61, 4.441, -7.877], [-6.169, 1.768, -7.878], [-1.538, -0.906, -7.841], [-6.16, -3.548, -7.826], [-6.158, -0.004, -7.255], [-4.622, 2.659, -7.251], [-1.553, 2.673, -7.245], [-3.088, 0.002, -7.245], [-3.072, 5.308, -7.241], [-4.605, -2.664, -7.238], [-7.687, 2.657, -7.228], [-4.612, -2.666, -5.341], [-6.156, -0.004, -5.35], [-3.077, -0.002, -5.346], [-4.62, 2.662, -5.347], [-0.002, -0.002, -5.337], [-1.543, 2.669, -5.345], [-3.073, 5.322, -5.343], [-6.155, -3.551, -4.725], [-1.538, 4.439, -4.721], [-4.616, -0.889, -4.725], [-6.155, 1.772, -4.724], [-1.54, -0.892, -4.723], [-3.079, 1.776, -4.726], [-4.615, 4.438, -4.723], [-6.153, -3.553, -2.831], [-1.538, 4.441, -2.831], [-4.615, -0.888, -2.831], [-6.153, 1.776, -2.831], [-1.538, -0.888, -2.831], [-3.077, 1.776, -2.831], [-4.615, 4.441, -2.831], [-1.538, 0.888, -2.204], [-3.077, 3.553, -2.204], [-6.153, -1.776, -2.204], [-1.538, 6.217, -2.204], [-3.077, -1.776, -2.204], [-4.615, 0.888, -2.204], [-6.153, 3.553, -2.204], [-1.538, 0.888, -0.317], [-3.077, 3.553, -0.317], [-6.153, -1.776, -0.317], [-1.538, 6.217, -0.317], [-3.077, -1.776, -0.317], [-4.615, 0.888, -0.317], [-6.153, 3.553, -0.317], [-4.615, -2.664, 0.314], [-6.153, 0.0, 0.314], [-3.077, 0.0, 0.314], [-4.615, 2.664, 0.314], [0.0, 0.0, 0.314], [-1.538, 2.664, 0.314], [-3.077, 5.329, 0.314], [-4.615, -2.664, 2.206], [-6.153, 0.0, 2.206], [-3.077, 0.0, 2.206], [-4.615, 2.664, 2.206], [0.0, 0.0, 2.206], [-1.538, 2.664, 2.206], [-3.077, 5.329, 2.206], [-1.538, 0.888, 2.831], [-3.077, 3.553, 2.831], [-6.153, -1.776, 2.831], [-1.538, 6.217, 2.831], [-3.077, -1.776, 2.831], [-4.615, 0.888, 2.831], [-6.153, 3.553, 2.831], [-1.542, 0.892, 4.726], [-3.076, 3.549, 4.727], [-6.148, -1.771, 4.72], [-1.537, 6.218, 4.727], [-3.074, -1.781, 4.721], [-4.609, 0.89, 4.727], [-6.159, 3.552, 4.719], [-6.158, -3.544, 5.34], [-1.536, 4.437, 5.342], [-4.603, -0.886, 5.344], [-6.147, 1.779, 5.344], [-1.542, -0.884, 5.342], [-3.076, 1.778, 5.366], [-4.62, 4.431, 5.341], [-6.159, -3.538, 7.228], [-6.141, 1.78, 7.235], [-1.535, 4.435, 7.23], [-4.625, 4.425, 7.229], [-1.54, -0.882, 7.234], [-4.596, -0.887, 7.237], [-3.075, 1.78, 7.287], [-7.681, 2.679, 7.828], [-3.088, 5.319, 7.818], [-6.141, -0.004, 7.835], [-4.616, -2.666, 7.857], [-1.535, 2.671, 7.905], [-4.616, 2.662, 7.918], [-3.067, 0.003, 7.904], [-7.681, 2.688, 9.696], [-3.103, 5.303, 9.678], [-4.626, -2.668, 9.744], [-6.132, -0.009, 9.704], [-1.534, 2.679, 9.849], [-4.624, 2.659, 9.882], [-3.062, -0.005, 9.867], [-1.467, -0.94, 10.3], [-6.139, -3.566, 10.424], [-1.548, 4.504, 10.354], [-4.636, -0.914, 10.405], [-6.205, 1.739, 10.384], [-4.632, 4.478, 10.41], [-3.062, 1.794, 10.599], [-1.585, 6.184, 12.235], [-2.225, 0.064, 13.049], [-5.85, -3.543, 12.837], [-4.848, 4.716, 12.861], [-5.002, -1.156, 12.855], [-2.107, 3.787, 13.743], [-5.686, 1.707, 13.968], [-3.183, 1.631, 15.413], [-3.395, -1.532, 15.873], [-0.23, 1.273, 15.942], [-6.363, -0.874, 15.825], [-2.039, 6.371, 15.473], [-4.892, 3.536, 16.238], [-2.445, 3.876, 17.747], [-5.616, 1.136, 17.792], [-5.468, -2.098, 17.924], [-2.591, 0.741, 17.744], [-2.468, 6.918, 18.002], [-5.059, 3.694, 19.198], [-6.525, -0.835, 19.884], [-3.337, 1.727, 19.913], [-3.403, -1.332, 19.904], [-0.342, 1.323, 19.902], [-2.698, 3.987, 21.663], [-5.696, 1.375, 21.656], [-2.597, 7.085, 21.587], [-5.685, 4.42, 21.73], [-2.751, 1.022, 22.41], [-5.83, -1.693, 22.261], [-3.212, -1.527, 23.856], [-6.308, -4.226, 23.889], [-1.656, 5.96, 23.611], [-4.752, 3.276, 23.758]]}}, {"contact_face": "(11-21)", "contact_strains_percent": [3.0, -1.6], "area_angstrom2": 65.6, "formula": "C72Ge22Si73Y15", "electron_barrier_eV": 0.71, "hole_barrier_eV": 2.2, "interface_energy_J_per_m2": 1.58, "rough_electron_barrier_at_the_opposite_face_eV": 1.92, "k_mesh": [4, 4, 1], "largest_force_eV_per_angstrom": 0.116, "relaxation_settled": true, "thickest_mixed_layer_angstrom": 0.0, "contact_atoms": 37, "contact_atoms_over_3.6_angstrom_from_the_semiconductors": 22, "structure_from_the_learned_potential": {"lattice_angstrom": [[-1.538, 7.993, 0.0], [-7.692, -2.664, 0.0], [0.048, 3.009, 35.807]], "species": ["Ge", "Ge", "Y", "Y", "Y", "Ge", "Ge", "Y", "Y", "Ge", "Y", "Ge", "Ge", "Si", "C", "C", "C", "C", "C", "C", "C", "C", "Si", "Si", "Si", "Si", "Si", "Si", "Si", "Si", "C", "C", "C", "C", "C", "C", "C", "C", "Si", "Si", "Si", "Si", "Si", "Si", "Si", "Si", "C", "C", "C", "C", "C", "C", "C", "C", "Si", "Si", "Si", "Si", "Si", "Si", "Si", "Si", "C", "C", "C", "C", "C", "C", "C", "C", "Si", "Si", "Si", "Si", "Si", "Si", "Si", "Si", "C", "C", "C", "C", "C", "C", "C", "C", "Si", "Si", "Si", "Si", "Si", "Si", "Si", "Si", "C", "C", "C", "C", "C", "C", "C", "C", "Si", "Si", "Si", "Si", "Si", "Si", "Si", "Si", "C", "C", "C", "C", "C", "C", "C", "C", "Si", "Si", "Si", "Si", "Si", "Si", "Si", "Si", "C", "C", "C", "C", "C", "C", "C", "C", "Si", "Si", "Si", "Si", "Si", "Si", "Si", "Si", "C", "C", "C", "C", "C", "C", "C", "C", "Si", "Si", "Si", "Si", "Si", "Si", "Si", "Si", "Ge", "Ge", "Y", "Y", "Ge", "Ge", "Y", "Ge", "Y", "Y", "Y", "Ge", "Ge", "Ge", "Ge", "Ge", "Ge", "Ge", "Y", "Y", "Y", "Ge", "Ge", "Ge"], "cartesian_positions_angstrom": [[-1.744, 6.466, -15.516], [-6.035, -0.974, -15.434], [-6.41, 4.185, -15.279], [-0.81, 3.473, -15.115], [-2.948, -0.236, -14.875], [-5.553, 1.414, -14.56], [-3.585, 4.905, -14.523], [-1.609, 6.27, -12.624], [-3.836, 2.691, -12.44], [-1.37, 0.992, -12.465], [-5.836, -0.701, -12.41], [-6.343, 4.221, -12.38], [-8.319, 0.77, -12.332], [-4.718, 6.049, -12.32], [-4.62, 0.885, -10.501], [-6.149, 3.592, -10.426], [-7.718, 0.855, -10.403], [-4.583, 6.215, -10.386], [-1.53, 0.873, -10.379], [-3.084, 3.531, -10.341], [-6.14, -1.765, -10.315], [-1.525, 6.205, -10.301], [-6.146, 1.774, -9.882], [-3.044, 7.094, -9.766], [-7.707, 4.467, -9.762], [-3.086, 1.745, -9.768], [-1.576, 4.435, -9.762], [-4.588, 4.435, -9.764], [-7.683, -0.92, -9.753], [-4.598, -0.867, -9.759], [-6.163, 1.782, -7.938], [-4.622, 4.446, -7.865], [-3.082, 1.761, -7.863], [-3.082, 7.108, -7.859], [-4.602, -0.877, -7.859], [-7.701, -0.888, -7.856], [-7.682, 4.44, -7.853], [-1.539, 4.429, -7.854], [-6.156, 0.01, -7.264], [-4.626, 2.659, -7.264], [-7.692, 2.661, -7.255], [-3.075, 5.327, -7.238], [-9.227, 5.325, -7.235], [-6.155, 5.334, -7.237], [-1.547, 2.661, -7.235], [-3.072, -0.001, -7.225], [-6.155, 0.005, -5.355], [-7.689, 2.661, -5.348], [-3.077, -0.0, -5.331], [-4.621, 2.663, -5.355], [-6.154, 5.332, -5.338], [0.0, -0.001, -5.337], [-1.543, 2.662, -5.337], [-3.078, 5.328, -5.339], [-7.692, -0.887, -4.726], [-1.537, 4.44, -4.725], [-4.618, -0.886, -4.724], [-6.155, 1.776, -4.726], [-7.69, 4.438, -4.725], [-3.076, 7.104, -4.72], [-3.081, 1.777, -4.723], [-4.617, 4.44, -4.726], [-7.692, -0.888, -2.831], [-1.538, 4.441, -2.831], [-4.615, -0.888, -2.831], [-6.153, 1.776, -2.831], [-7.692, 4.441, -2.831], [-3.077, 7.105, -2.831], [-3.077, 1.776, -2.831], [-4.615, 4.441, -2.831], [-1.538, 0.888, -2.204], [-3.077, 3.553, -2.204], [-6.153, -1.776, -2.204], [-7.692, 0.888, -2.204], [-1.538, 6.217, -2.204], [-4.615, 6.217, -2.204], [-4.615, 0.888, -2.204], [-6.153, 3.553, -2.204], [-1.538, 0.888, -0.317], [-3.077, 3.553, -0.317], [-6.153, -1.776, -0.317], [-7.692, 0.888, -0.317], [-1.538, 6.217, -0.317], [-4.615, 6.217, -0.317], [-4.615, 0.888, -0.317], [-6.153, 3.553, -0.317], [-6.153, 0.0, 0.314], [-7.692, 2.664, 0.314], [-3.077, 0.0, 0.314], [-4.615, 2.664, 0.314], [-6.153, 5.329, 0.314], [0.0, 0.0, 0.314], [-1.538, 2.664, 0.314], [-3.077, 5.329, 0.314], [-6.153, 0.0, 2.206], [-7.692, 2.664, 2.206], [-3.077, 0.0, 2.206], [-4.615, 2.664, 2.206], [-6.153, 5.329, 2.206], [0.0, 0.0, 2.206], [-1.538, 2.664, 2.206], [-3.077, 5.329, 2.206], [-1.538, 0.888, 2.831], [-3.077, 3.553, 2.831], [-6.153, -1.776, 2.831], [-7.692, 0.888, 2.831], [-1.538, 6.217, 2.831], [-4.615, 6.217, 2.831], [-4.615, 0.888, 2.831], [-6.153, 3.553, 2.831], [-1.538, 0.886, 4.723], [-3.069, 3.555, 4.731], [-6.158, -1.777, 4.727], [-7.693, 0.89, 4.728], [-1.536, 6.211, 4.731], [-4.618, 6.22, 4.713], [-4.615, 0.894, 4.727], [-6.15, 3.555, 4.723], [-7.698, -0.885, 5.346], [-1.533, 4.438, 5.369], [-4.618, -0.886, 5.336], [-6.159, 1.781, 5.346], [-7.689, 4.435, 5.346], [-3.081, 7.098, 5.336], [-3.069, 1.778, 5.347], [-4.61, 4.449, 5.336], [-4.606, 4.458, 7.223], [-3.086, 7.091, 7.223], [-4.617, -0.885, 7.223], [-6.162, 1.784, 7.245], [-7.702, -0.882, 7.246], [-7.688, 4.432, 7.247], [-3.066, 1.78, 7.248], [-1.528, 4.437, 7.302], [-4.614, 2.683, 7.814], [-1.553, 7.985, 7.814], [-6.151, 0.0, 7.846], [-6.146, 5.337, 7.847], [-3.078, -0.008, 7.847], [-7.685, 2.67, 7.918], [-1.539, 2.658, 7.919], [-3.074, 5.329, 7.893], [-4.615, 2.701, 9.676], [-1.57, 7.977, 9.677], [-6.148, -0.002, 9.742], [-6.139, 5.344, 9.744], [-3.08, -0.018, 9.744], [-3.063, 5.322, 9.824], [-7.672, 2.678, 9.914], [-1.541, 2.642, 9.914], [-7.706, 4.541, 10.346], [-3.172, 1.74, 10.35], [-6.071, 1.759, 10.368], [-7.636, -0.948, 10.368], [-4.616, -0.886, 10.433], [-4.621, 4.44, 10.395], [-3.078, 7.112, 10.398], [-1.541, 4.444, 10.574], [-6.754, -1.948, 12.488], [-4.77, 1.503, 12.498], [-1.771, 2.294, 12.86], [-7.482, 3.052, 12.854], [-4.245, 4.02, 12.886], [-2.521, 7.004, 12.887], [-4.024, -1.222, 13.28], [-7.324, 0.674, 14.56], [-2.686, 5.105, 15.303], [-6.918, -2.157, 15.455], [-4.657, 1.746, 15.476], [-1.693, 2.311, 15.902], [-7.433, 2.981, 15.862], [-2.19, -0.031, 15.094], [-5.662, 4.605, 15.113], [-4.598, -0.877, 17.042], [-2.808, 3.525, 17.967], [-1.338, 6.04, 17.835], [-7.492, 0.794, 17.971], [-5.644, 4.277, 18.136], [-1.918, 0.088, 18.123], [-6.572, -2.11, 18.37], [-4.51, 1.456, 18.43], [-3.542, 5.577, 19.936]]}, "structure_relaxed_in_r2scan": {"lattice_angstrom": [[-1.538, 7.993, 0.0], [-7.692, -2.664, 0.0], [0.055, 3.02, 35.784]], "species": ["Ge", "Ge", "Y", "Y", "Y", "Ge", "Ge", "Y", "Y", "Ge", "Y", "Ge", "Ge", "Si", "C", "C", "C", "C", "C", "C", "C", "C", "Si", "Si", "Si", "Si", "Si", "Si", "Si", "Si", "C", "C", "C", "C", "C", "C", "C", "C", "Si", "Si", "Si", "Si", "Si", "Si", "Si", "Si", "C", "C", "C", "C", "C", "C", "C", "C", "Si", "Si", "Si", "Si", "Si", "Si", "Si", "Si", "C", "C", "C", "C", "C", "C", "C", "C", "Si", "Si", "Si", "Si", "Si", "Si", "Si", "Si", "C", "C", "C", "C", "C", "C", "C", "C", "Si", "Si", "Si", "Si", "Si", "Si", "Si", "Si", "C", "C", "C", "C", "C", "C", "C", "C", "Si", "Si", "Si", "Si", "Si", "Si", "Si", "Si", "C", "C", "C", "C", "C", "C", "C", "C", "Si", "Si", "Si", "Si", "Si", "Si", "Si", "Si", "C", "C", "C", "C", "C", "C", "C", "C", "Si", "Si", "Si", "Si", "Si", "Si", "Si", "Si", "C", "C", "C", "C", "C", "C", "C", "C", "Si", "Si", "Si", "Si", "Si", "Si", "Si", "Si", "Ge", "Ge", "Y", "Y", "Ge", "Ge", "Y", "Ge", "Y", "Y", "Y", "Ge", "Ge", "Ge", "Ge", "Ge", "Ge", "Ge", "Y", "Y", "Y", "Ge", "Ge", "Ge"], "cartesian_positions_angstrom": [[-1.806, 6.454, -15.47], [-6.104, -0.95, -15.393], [-6.458, 4.211, -15.259], [-0.912, 3.468, -15.058], [-3.006, -0.221, -14.841], [-5.671, 1.44, -14.488], [-3.651, 4.904, -14.43], [-1.664, 6.366, -12.584], [-3.926, 2.616, -12.386], [-1.369, 1.059, -12.481], [-5.874, -0.656, -12.384], [-6.384, 4.231, -12.351], [-8.392, 0.851, -12.276], [-4.791, 6.081, -12.324], [-4.61, 0.884, -10.502], [-6.129, 3.586, -10.423], [-7.703, 0.851, -10.397], [-4.555, 6.204, -10.411], [-1.514, 0.871, -10.388], [-3.051, 3.533, -10.35], [-6.126, -1.784, -10.32], [-1.501, 6.198, -10.293], [-6.137, 1.772, -9.866], [-3.025, 7.091, -9.766], [-7.688, 4.45, -9.745], [-3.064, 1.739, -9.763], [-1.549, 4.441, -9.736], [-4.569, 4.437, -9.768], [-7.674, -0.927, -9.749], [-4.58, -0.873, -9.769], [-6.152, 1.778, -7.93], [-4.607, 4.443, -7.872], [-3.072, 1.762, -7.868], [-3.073, 7.107, -7.865], [-4.591, -0.885, -7.873], [-7.69, -0.894, -7.858], [-7.672, 4.435, -7.849], [-1.525, 4.427, -7.846], [-6.146, 0.005, -7.266], [-4.617, 2.66, -7.265], [-7.679, 2.659, -7.248], [-3.064, 5.326, -7.24], [-9.217, 5.32, -7.237], [-6.145, 5.327, -7.242], [-1.535, 2.659, -7.235], [-3.063, -0.004, -7.231], [-6.147, 0.002, -5.357], [-7.683, 2.659, -5.345], [-3.072, -0.002, -5.336], [-4.614, 2.661, -5.357], [-6.146, 5.332, -5.342], [0.005, -0.004, -5.34], [-1.537, 2.658, -5.338], [-3.072, 5.328, -5.342], [-7.687, -0.89, -4.727], [-1.533, 4.438, -4.726], [-4.612, -0.888, -4.725], [-6.15, 1.775, -4.727], [-7.685, 4.437, -4.726], [-3.072, 7.103, -4.722], [-3.076, 1.775, -4.725], [-4.611, 4.439, -4.727], [-7.692, -0.888, -2.831], [-1.538, 4.441, -2.831], [-4.615, -0.888, -2.831], [-6.153, 1.776, -2.831], [-7.692, 4.441, -2.831], [-3.077, 7.105, -2.831], [-3.077, 1.776, -2.831], [-4.615, 4.441, -2.831], [-1.538, 0.888, -2.204], [-3.077, 3.553, -2.204], [-6.153, -1.776, -2.204], [-7.692, 0.888, -2.204], [-1.538, 6.217, -2.204], [-4.615, 6.217, -2.204], [-4.615, 0.888, -2.204], [-6.153, 3.553, -2.204], [-1.538, 0.888, -0.317], [-3.077, 3.553, -0.317], [-6.153, -1.776, -0.317], [-7.692, 0.888, -0.317], [-1.538, 6.217, -0.317], [-4.615, 6.217, -0.317], [-4.615, 0.888, -0.317], [-6.153, 3.553, -0.317], [-6.153, 0.0, 0.314], [-7.692, 2.664, 0.314], [-3.077, 0.0, 0.314], [-4.615, 2.664, 0.314], [-6.153, 5.329, 0.314], [0.0, 0.0, 0.314], [-1.538, 2.664, 0.314], [-3.077, 5.329, 0.314], [-6.153, 0.0, 2.206], [-7.692, 2.664, 2.206], [-3.077, 0.0, 2.206], [-4.615, 2.664, 2.206], [-6.153, 5.329, 2.206], [0.0, 0.0, 2.206], [-1.538, 2.664, 2.206], [-3.077, 5.329, 2.206], [-1.538, 0.888, 2.831], [-3.077, 3.553, 2.831], [-6.153, -1.776, 2.831], [-7.692, 0.888, 2.831], [-1.538, 6.217, 2.831], [-4.615, 6.217, 2.831], [-4.615, 0.888, 2.831], [-6.153, 3.553, 2.831], [-1.536, 0.884, 4.723], [-3.068, 3.555, 4.73], [-6.156, -1.778, 4.728], [-7.693, 0.89, 4.728], [-1.536, 6.21, 4.73], [-4.617, 6.218, 4.712], [-4.615, 0.893, 4.728], [-6.148, 3.554, 4.723], [-7.696, -0.885, 5.345], [-1.532, 4.439, 5.37], [-4.614, -0.888, 5.337], [-6.158, 1.78, 5.346], [-7.688, 4.434, 5.345], [-3.08, 7.096, 5.337], [-3.068, 1.777, 5.345], [-4.607, 4.448, 5.338], [-4.602, 4.453, 7.222], [-3.081, 7.09, 7.222], [-4.613, -0.887, 7.222], [-6.159, 1.782, 7.243], [-7.696, -0.884, 7.241], [-7.687, 4.434, 7.241], [-3.067, 1.778, 7.242], [-1.527, 4.436, 7.303], [-4.613, 2.68, 7.825], [-1.551, 7.986, 7.821], [-6.146, -0.002, 7.852], [-6.142, 5.332, 7.849], [-3.073, -0.009, 7.851], [-7.681, 2.672, 7.919], [-1.536, 2.653, 7.918], [-3.072, 5.328, 7.905], [-4.611, 2.691, 9.689], [-1.56, 7.981, 9.683], [-6.135, -0.008, 9.735], [-6.134, 5.334, 9.735], [-3.068, -0.014, 9.738], [-3.064, 5.323, 9.831], [-7.666, 2.679, 9.905], [-1.533, 2.64, 9.899], [-7.696, 4.542, 10.351], [-3.159, 1.736, 10.359], [-6.076, 1.748, 10.367], [-7.627, -0.936, 10.364], [-4.598, -0.896, 10.45], [-4.621, 4.435, 10.403], [-3.072, 7.116, 10.402], [-1.535, 4.439, 10.607], [-6.753, -1.907, 12.51], [-4.817, 1.476, 12.531], [-1.773, 2.283, 12.864], [-7.485, 3.037, 12.851], [-4.268, 3.964, 12.893], [-2.485, 7.037, 12.888], [-4.021, -1.224, 13.27], [-7.272, 0.633, 14.505], [-2.686, 5.099, 15.302], [-6.92, -2.179, 15.448], [-4.653, 1.752, 15.48], [-1.684, 2.335, 15.906], [-7.452, 2.942, 15.845], [-2.172, -0.005, 15.059], [-5.68, 4.564, 15.06], [-4.731, -0.826, 17.139], [-2.822, 3.533, 17.984], [-1.288, 6.093, 17.821], [-7.512, 0.799, 17.974], [-5.688, 4.283, 18.137], [-1.947, 0.087, 18.115], [-6.608, -2.111, 18.424], [-4.51, 1.501, 18.506], [-3.646, 5.607, 19.994]]}}], "notes_on_the_results": {"notes": ["the chemical potentials given are in the middle of the range that the two crystals allow; the search could add or remove atoms at those, as if from a reservoir, and the interface energy includes what that gained; had the two crystals been their only source, with pure elements left over, the same cells would give about 2.0 J/m², or less if those elements reacted in turn"]}, "run_times": ["structure search with the learned potential PET-MAD, 2 runs (171 to 182 atoms): 880 to 1,096 s each on 16 vCPUs (AMD EPYC).", "r²SCAN relaxation in our DFT code, 2 runs (171 to 182 atoms): 97 to 106 s each on 16 vCPUs (AMD EPYC).", "r²SCAN single point in our DFT code (171 atoms): 443 s on 16 vCPUs (AMD EPYC).", "r²SCAN single point in our DFT code (182 atoms): 159 s on 16 vCPUs (AMD EPYC)."]}